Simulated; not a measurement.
{"formula": "LaTiTa3O11", "space_group": "C2", "property": "electric field gradients and quadrupole couplings", "method": {"name": "r²SCAN", "program": "dft", "known_error": "In our tests on 74 crystals, 83 quadrupole couplings of various elements lay typically 10% from the measured ones, and within 25% four times in five, though small ones can be far off."}, "notes": ["The gradients are for atoms at rest. Vzz is the tensor's principal value of largest size. A coupling is the size of eQVzz/h, for the isotope's tabulated quadrupole moment Q (Stone, IAEA, INDC(NDS)-0833, 2021). A site's number counts its element's sites in the structure's order.", "Spin–orbit coupling is left out, which can move the gradients at and beside Ta. In our tests it moved some heavy elements' by next to nothing, and Bi's in Bi₂Se₃ by over half.", "The remaining notes are on the crystal's structure and ground state.", "In a wide-gap oxide of Ti, V, Nb, Ta, Mo or W, the gap in r²SCAN is typically 0 to 15% below the measured edge of absorption, by our tests."], "caution": "Some of these results are doubtful; see the notes after them.", "structure": {"cell": {"a": 6.113, "b": 10.95, "c": 12.292, "beta": 90.24}, "sites": [["La", "2a", 0, 0, 0], ["La", "2b", 0, 0.3336, 0.5], ["Ti", "4c", 0.168, 0.4944, 0.2512], ["Ta", "2a", 0, 0.3356, 0], ["Ta", "2b", 0, 0.0024, 0.5], ["Ta", "4c", 0.1335, 0.1627, 0.2487], ["Ta", "4c", 0.1771, 0.8409, 0.2504], ["O", "4c", 0.0028, 0.9938, 0.7867], ["O", "4c", 0.0077, 0.3313, 0.2864], ["O", "4c", 0.1018, 0.1928, 0.0924], ["O", "4c", 0.1062, 0.1368, 0.4085], ["O", "4c", 0.1079, 0.7721, 0.7478], ["O", "4c", 0.1242, 0.5394, 0.7517], ["O", "4c", 0.1543, 0.4483, 0.0948], ["O", "4c", 0.1591, 0.8822, 0.4068], ["O", "4c", 0.2319, 0.1641, 0.7497], ["O", "4c", 0.2369, 0.8477, 0.0924], ["O", "4c", 0.2414, 0.4818, 0.4049]], "relaxed_in": "r²SCAN", "starting_structure": "a guess, made by putting other elements into another crystal's structure, and relaxing or resizing it with learned potentials"}, "values": {"sites": {"La1": {"Vzz_1e21_V_per_m2": 5.96, "asymmetry": 0.82, "Vzz_axis": "at 70° to its shortest bond (to O)", "isotope": "139La", "quadrupole_coupling_size_MHz": 29.7, "highest_NQR_line_MHz": 5.9}, "La2": {"Vzz_1e21_V_per_m2": -5.65, "asymmetry": 0.4, "Vzz_axis": "at 46° to its shortest bond (to O)", "isotope": "139La", "quadrupole_coupling_size_MHz": 28.1, "highest_NQR_line_MHz": 5.93}, "Ti": {"Vzz_1e21_V_per_m2": 4.39, "asymmetry": 0.89, "isotope": "49Ti", "quadrupole_coupling_size_MHz": 26.2, "highest_NQR_line_MHz": 5.14}, "Ta1": {"Vzz_1e21_V_per_m2": -5.73, "asymmetry": 0.43, "isotope": "181Ta", "quadrupole_coupling_size_MHz": 439, "highest_NQR_line_MHz": 92.3}, "Ta2": {"Vzz_1e21_V_per_m2": -7.64, "asymmetry": 0.24, "isotope": "181Ta", "quadrupole_coupling_size_MHz": 586, "highest_NQR_line_MHz": 125}, "Ta3": {"Vzz_1e21_V_per_m2": 13.6, "asymmetry": 0.36, "isotope": "181Ta", "quadrupole_coupling_size_MHz": 1043, "highest_NQR_line_MHz": 221}, "Ta4": {"Vzz_1e21_V_per_m2": 23.3, "asymmetry": 0.58, "isotope": "181Ta", "quadrupole_coupling_size_MHz": 1790, "highest_NQR_line_MHz": 370}, "O1": {"Vzz_1e21_V_per_m2": 1.71, "asymmetry": 0.17, "isotope": "17O", "quadrupole_coupling_size_MHz": 1.06, "highest_NQR_line_MHz": 0.315}, "O2": {"Vzz_1e21_V_per_m2": 0.96, "asymmetry": 0.84, "isotope": "17O", "quadrupole_coupling_size_MHz": 0.595, "highest_NQR_line_MHz": 0.162}, "O3": {"Vzz_1e21_V_per_m2": -1.99, "asymmetry": 0.63, "isotope": "17O", "quadrupole_coupling_size_MHz": 1.23, "highest_NQR_line_MHz": 0.347}, "O4": {"Vzz_1e21_V_per_m2": -1.67, "asymmetry": 0.55, "isotope": "17O", "quadrupole_coupling_size_MHz": 1.04, "highest_NQR_line_MHz": 0.295}, "O5": {"Vzz_1e21_V_per_m2": 3.9, "asymmetry": 0.99, "isotope": "17O", "quadrupole_coupling_size_MHz": 2.41, "highest_NQR_line_MHz": 0.639}, "O6": {"Vzz_1e21_V_per_m2": 2.28, "asymmetry": 0.4, "isotope": "17O", "quadrupole_coupling_size_MHz": 1.41, "highest_NQR_line_MHz": 0.411}, "O7": {"Vzz_1e21_V_per_m2": -2.44, "asymmetry": 0.76, "isotope": "17O", "quadrupole_coupling_size_MHz": 1.51, "highest_NQR_line_MHz": 0.415}, "O8": {"Vzz_1e21_V_per_m2": -2.4, "asymmetry": 0.58, "isotope": "17O", "quadrupole_coupling_size_MHz": 1.49, "highest_NQR_line_MHz": 0.421}, "O9": {"Vzz_1e21_V_per_m2": -1.89, "asymmetry": 0.84, "isotope": "17O", "quadrupole_coupling_size_MHz": 1.17, "highest_NQR_line_MHz": 0.318}, "O10": {"Vzz_1e21_V_per_m2": 1.62, "asymmetry": 0.98, "isotope": "17O", "quadrupole_coupling_size_MHz": 1.0, "highest_NQR_line_MHz": 0.266}, "O11": {"Vzz_1e21_V_per_m2": 2.23, "asymmetry": 0.98, "isotope": "17O", "quadrupole_coupling_size_MHz": 1.38, "highest_NQR_line_MHz": 0.367}}}, "ground_state": {"method": "r²SCAN", "program": "dft", "energy_above_hull_meV_per_atom": 0, "magnetic_order": "none"}, "notes_on_the_results": {"notes": ["Where the asymmetry is near 1, Vzz's sign and axis say little."]}, "run_times": {"this_property": ["r²SCAN single point with electric field gradients (32 atoms, 108 k-points): 29 s on 16 vCPUs (AMD EPYC)."]}}